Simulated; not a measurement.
{"material": "amorphous SiO₂/largely crystalline HfO₂ with an oxide layer of 50% Dy and 50% Zr, at 10.9×10¹⁴ cations/cm²", "family": "thinner and thicker dipole layers between amorphous silica and largely crystalline hafnia", "design": {"dopant": "Dy", "codopant": "Zr", "share": 50, "cations": 12}, "added_cations_1e14_per_cm2": {"Dy": 5.44, "Zr": 5.44}, "method": "Learned potentials made this structure. NEP89 quenched the two films, and PET-MAD relaxed them, and then, with every mass set to 25 u, melted the middle of the stack at 5000 K, held it at 3200 K for 4.5 ps, cooled it to 1400 K in 9 ps and then to 100 K, and relaxed it. r²SCAN in our DFT code at 500 eV (PAW, Γ point, dipole correction) then relaxed it for up to 12 steps, towards 0.12 eV/Å. Atoms tagged 0 stayed where the potentials put them, and those tagged 2 moved as one body. The undoped stacks' and crystalline oxides' values were calculated beforehand in our DFT code, with the same PAW files. A threshold shift is the vacuum step of a blank, which is the same stack with a layer of HfO₂, less this stack's. The learned potential is poor for open 4f shells, so it melted Y in place of Dy, and only the DFT relaxation tells the two apart. There Dy is trivalent, with its 4f electrons held in the core, so their levels are left out of the gap. The blank's layer has as many cations as this one. What HSE06 adds to the blank is taken from a blank with eight. No cell was tested for whether bonds still join the silica to the hafnia.", "check_against_measurements": "At this dose the method failed its check. With La, Al and Y, mean shifts from the blank were 0.37 V off, where predicting no shift gives 0.29, though the three came out in the measured order. From the stack with no layer, which wasn't the check's zero, they were 0.20 V off. The measured values were interpolated or scaled from other doses, and the other elements and quantities are unchecked at this one. Measured with Dy alone, in other stacks: about −0.25 V from a 1 nm cap, of which an unknown share reached the interface (Van Elshocht et al., Journal of Vacuum Science and Technology B 27, 209, 2009). No measured shift was compared for Zr.", "limits": "There is no silicon channel, gate metal or fixed charge, and the layer was put at the interface by hand. The potentials have no explicit long-range electrostatics. PET-MAD's energies favour large dipoles more than r²SCAN's do, so it probably exaggerates differences between layers. The slab's free faces can set its gap. The melt's height is fixed by an assumed volume for each oxide, which the added thickness mostly repeats.", "note": "This is one small glass. Its step scatters from glass to glass by 0.6 to 1.2 V, depending on the layer, so only the mean of many is a prediction. A state's shares are as our DFT code divides it among the atoms, and another division would give other shares.", "caution": "Some of these results are doubtful; see the notes after them.", "zero_of_the_shifts": "The blank only adds HfO₂ to HfO₂, which should shift nothing, yet its vacuum step lies 0.41 ± 0.05 V from that of the stack with no layer, for an unknown cause. So the zero of these shifts is unsure by about that much, and those from the blank were mostly more negative than the measured ones. This layer's mean shift is negative from the blank and positive from the stack with no layer, so the calculation doesn't show which way it moves a threshold.", "threshold_shift_of_all_cells_V": {"mean": -0.297, "standard_error": 0.068, "cells": 128, "mean_from_the_stack_with_no_layer": 0.113}, "r2SCAN": {"vacuum_step_hafnia_less_silica_eV": -0.608, "slab_gap_eV": 3.977, "highest_filled_state_shares": {"O": 0.95, "Si": 0.0, "Hf": 0.04, "Dy": 0.0, "Zr": 0.0}, "lowest_empty_state_shares": {"O": 0.32, "Si": 0.01, "Hf": 0.03, "Dy": 0.01, "Zr": 0.63}, "threshold_shift_V": -0.861, "largest_force_left_eV_per_angstrom": 0.171, "dopants": {"Dy": {"effective_coordination_number": 5.0, "oxygen_bond_angstrom": 2.244, "share_of_its_oxygens_on_Si": 0.38, "share_of_its_oxygens_on_Hf": 0.38}, "Zr": {"effective_coordination_number": 5.34, "oxygen_bond_angstrom": 2.087, "share_of_its_oxygens_on_Si": 0.28, "share_of_its_oxygens_on_Hf": 0.52}}, "Si_O_Si_bridges": 41, "oxygens_on_one_Si": 14, "O_O_bonds": 0}, "structure_from_the_learned_potentials": {"cell_angstrom": [10.5, 10.5, 31.0], "elements": "O O Si O O O O O O O Si O O O Si Si O O Si Si O O Si Si O O Si O Si Si O Si Si Si Si Si O Si Si O Si O Si O O O O O Si O O O O O O Si O O O O O O O Si O O Si O O O O O O Hf Hf Hf O O O Hf O O O O O Hf O O O Hf Hf Hf O O O Hf O O O O O Hf O O O O O O O Hf O O O O Hf O Hf O O Hf Hf O O O Hf O O O O O Hf O Hf Hf Hf Hf O Hf O O O Hf O Hf O Dy Zr O O O Dy O O Zr Zr O O O O Dy O Dy O Zr Dy O O O O O Zr Zr O O O O Dy", "tags": "101000101101001011110110100000111000111111111010111100001000001000010111221122212111221111121222212112122121221211111212211122222221111211122221111111111111111111111111111111111", "positions_angstrom": [[5.385, 7.478, 12.116], [10.096, 2.97, 6.32], [0.567, 9.804, 11.434], [10.276, 7.886, 8.443], [8.275, 9.634, 7.799], [0.673, 5.413, 7.561], [8.269, 4.755, 10.628], [6.567, 9.819, 5.655], [1.093, 6.337, 10.001], [4.647, 9.862, 12.214], [7.968, 6.648, 6.669], [7.292, 5.916, 12.948], [10.433, 0.871, 7.864], [6.603, 4.826, 8.661], [8.148, 5.71, 14.304], [10.237, 1.318, 6.309], [1.527, 7.885, 14.346], [7.62, 2.074, 13.05], [7.533, 1.87, 11.468], [1.518, 5.112, 10.954], [8.426, 7.992, 5.813], [3.67, 2.323, 11.442], [5.757, 5.919, 12.449], [3.906, 7.888, 8.219], [7.092, 5.784, 15.569], [9.047, 0.356, 5.685], [1.273, 0.52, 8.695], [5.052, 3.951, 6.839], [8.095, 9.594, 6.187], [8.754, 8.41, 8.751], [6.571, 2.805, 10.553], [4.311, 8.497, 11.401], [3.165, 2.711, 10.001], [2.573, 0.771, 6.155], [4.541, 2.48, 7.29], [5.128, 10.182, 6.32], [0.37, 8.276, 12.15], [2.736, 0.801, 15.813], [8.167, 9.621, 11.593], [7.799, 8.916, 13.003], [6.739, 4.383, 10.192], [0.883, 9.912, 9.844], [1.668, 7.423, 12.772], [2.669, 4.287, 10.168], [2.863, 8.04, 11.926], [2.347, 10.496, 7.591], [4.863, 5.194, 13.586], [4.578, 6.407, 8.07], [9.461, 3.7, 10.33], [0.274, 4.094, 11.186], [5.628, 5.172, 11.038], [9.068, 2.25, 10.928], [7.896, 7.128, 8.238], [5.435, 1.147, 7.002], [3.135, 2.264, 6.494], [9.962, 4.317, 7.282], [7.178, 0.313, 11.121], [4.354, 2.448, 8.896], [2.32, 7.533, 7.98], [6.473, 6.124, 6.312], [8.878, 5.3, 6.559], [1.109, 0.936, 5.474], [4.23, 8.43, 9.767], [0.96, 6.769, 8.455], [9.624, 3.639, 8.729], [4.681, 8.892, 7.205], [5.628, 5.337, 7.462], [1.872, 1.829, 9.459], [3.78, 10.468, 5.396], [8.441, 8.659, 10.31], [3.072, 5.854, 16.093], [9.606, 10.364, 11.881], [5.842, 5.684, 23.594], [7.096, 2.182, 25.175], [8.685, 4.053, 20.246], [6.149, 2.178, 21.424], [8.565, 5.686, 23.78], [5.842, 2.182, 23.593], [5.804, 0.433, 25.55], [2.896, 7.808, 16.145], [5.803, 7.439, 25.549], [1.989, 3.901, 21.856], [2.01, 0.438, 21.691], [10.078, 2.298, 19.982], [0.55, 3.934, 25.541], [9.681, 7.434, 24.068], [4.496, 9.158, 20.066], [1.908, 9.667, 19.569], [4.394, 7.904, 17.601], [3.459, 0.458, 20.154], [8.723, 0.626, 20.016], [7.098, 9.181, 25.175], [9.835, 9.006, 19.793], [3.317, 2.185, 23.789], [5.845, 9.179, 23.592], [9.679, 3.934, 24.067], [0.55, 0.434, 25.542], [1.884, 7.512, 21.306], [8.566, 9.183, 23.781], [4.693, 3.86, 21.956], [7.264, 7.388, 21.912], [4.429, 7.437, 24.079], [9.94, 7.532, 21.97], [8.246, 7.432, 25.598], [2.991, 3.934, 25.601], [7.186, 3.924, 21.734], [5.803, 3.936, 25.55], [2.05, 5.327, 19.765], [8.244, 3.934, 25.594], [1.841, 9.183, 25.175], [9.947, 3.948, 21.915], [0.549, 7.434, 25.542], [7.426, 5.675, 19.93], [4.102, 0.288, 14.999], [5.999, 5.671, 21.465], [6.891, 8.356, 19.648], [0.895, 2.178, 21.525], [0.592, 5.678, 23.586], [8.85, 4.26, 14.504], [1.843, 5.682, 25.174], [7.098, 5.684, 25.175], [4.68, 0.575, 21.826], [7.18, 0.256, 21.325], [9.907, 5.81, 20.083], [9.68, 0.435, 24.069], [3.314, 9.187, 23.789], [2.99, 0.435, 25.604], [3.315, 5.686, 23.788], [0.589, 2.182, 23.587], [8.246, 0.433, 25.597], [4.43, 0.435, 24.08], [9.93, 0.422, 21.81], [8.567, 7.336, 20.403], [0.786, 9.212, 21.422], [5.952, 8.989, 21.475], [4.431, 3.937, 24.078], [4.658, 0.32, 18.244], [3.382, 3.955, 20.386], [4.722, 7.36, 21.96], [0.591, 9.179, 23.587], [8.562, 2.183, 23.781], [1.843, 2.184, 25.174], [2.989, 7.434, 25.602], [0.86, 5.713, 21.444], [4.648, 7.672, 14.986], [7.832, 3.801, 16.541], [4.936, 5.632, 15.517], [9.194, 3.975, 18.185], [10.092, 0.62, 18.057], [4.64, 5.522, 19.947], [3.256, 7.265, 19.536], [6.76, 9.518, 16.193], [6.816, 1.81, 16.765], [8.443, 0.373, 16.608], [5.884, 9.242, 18.08], [9.206, 6.919, 14.414], [9.073, 0.121, 14.61], [2.215, 2.254, 19.761], [1.579, 0.138, 12.284], [5.816, 9.283, 14.2], [9.436, 2.22, 16.116], [0.381, 2.638, 17.936], [7.544, 2.304, 19.865], [9.807, 8.753, 14.363], [9.621, 2.126, 13.918], [2.102, 9.954, 16.559], [9.793, 8.965, 16.395], [1.75, 1.45, 14.698], [5.438, 4.091, 16.84], [7.668, 10.401, 18.458], [5.041, 2.236, 17.611], [0.608, 9.256, 17.993], [1.666, 7.588, 17.771], [4.806, 2.431, 19.729], [3.106, 2.005, 16.881], [1.706, 5.828, 12.426], [3.303, 1.006, 12.974]]}, "structure_after_r2SCAN": {"cell_angstrom": [10.5, 10.5, 31.0], "elements": "O O Si O O O O O O O Si O O O Si Si O O Si Si O O Si Si O O Si O Si Si O Si Si Si Si Si O Si Si O Si O Si O O O O O Si O O O O O O Si O O O O O O O Si O O Si O O O O O O Hf Hf Hf O O O Hf O O O O O Hf O O O Hf Hf Hf O O O Hf O O O O O Hf O O O O O O O Hf O O O O Hf O Hf O O Hf Hf O O O Hf O O O O O Hf O Hf Hf Hf Hf O Hf O O O Hf O Hf O Dy Zr O O O Dy O O Zr Zr O O O O Dy O Dy O Zr Dy O O O O O Zr Zr O O O O Dy", "tags": "101000101101001011110110100000111000111111111010111100001000001000010111221122212111221111121222212112122121221211111212211122222221111211122221111111111111111111111111111111111", "positions_angstrom": [[5.609, 7.655, 11.992], [10.096, 2.97, 6.32], [0.657, 9.769, 11.365], [10.276, 7.886, 8.443], [8.275, 9.634, 7.799], [0.673, 5.413, 7.561], [8.296, 4.782, 10.597], [6.567, 9.819, 5.655], [1.054, 6.342, 10.0], [4.641, 9.973, 12.067], [7.968, 6.648, 6.669], [7.516, 6.062, 12.793], [10.433, 0.871, 7.864], [6.603, 4.826, 8.661], [8.373, 5.695, 14.107], [10.237, 1.318, 6.309], [1.628, 7.851, 14.188], [7.625, 1.881, 13.066], [7.529, 1.855, 11.473], [1.535, 5.089, 10.88], [8.426, 7.992, 5.813], [3.634, 2.522, 11.416], [5.942, 6.105, 12.445], [3.906, 7.888, 8.219], [7.419, 5.806, 15.445], [9.047, 0.356, 5.685], [1.273, 0.52, 8.695], [5.052, 3.951, 6.839], [8.095, 9.594, 6.187], [8.754, 8.41, 8.751], [6.58, 2.847, 10.605], [4.411, 8.55, 11.336], [3.14, 2.758, 9.941], [2.573, 0.771, 6.155], [4.541, 2.48, 7.29], [5.128, 10.182, 6.32], [0.483, 8.234, 12.015], [2.855, 0.916, 15.634], [8.251, 9.634, 11.525], [7.968, 8.965, 12.961], [6.748, 4.428, 10.214], [0.998, 9.855, 9.79], [1.767, 7.362, 12.632], [2.636, 4.328, 9.977], [3.032, 7.933, 11.88], [2.347, 10.496, 7.591], [5.16, 5.536, 13.708], [4.578, 6.407, 8.07], [9.468, 3.714, 10.325], [0.314, 4.055, 11.152], [5.692, 5.257, 11.089], [9.067, 2.295, 10.994], [7.896, 7.128, 8.238], [5.435, 1.147, 7.002], [3.135, 2.264, 6.494], [9.962, 4.317, 7.282], [7.234, 0.304, 11.038], [4.354, 2.448, 8.896], [2.32, 7.533, 7.98], [6.473, 6.124, 6.312], [8.878, 5.3, 6.559], [1.109, 0.936, 5.474], [4.255, 8.478, 9.717], [0.96, 6.769, 8.455], [9.624, 3.639, 8.729], [4.681, 8.892, 7.205], [5.628, 5.337, 7.462], [1.859, 1.83, 9.463], [3.78, 10.468, 5.396], [8.438, 8.603, 10.3], [3.307, 5.91, 15.73], [9.697, 10.38, 11.677], [6.227, 5.596, 23.23], [7.482, 2.094, 24.812], [9.073, 3.971, 19.917], [6.526, 2.088, 21.06], [8.95, 5.599, 23.417], [6.228, 2.095, 23.23], [6.19, 0.346, 25.186], [3.05, 7.82, 15.758], [6.188, 7.351, 25.186], [2.384, 3.847, 21.514], [2.411, 0.344, 21.409], [10.476, 2.237, 19.622], [0.935, 3.847, 25.178], [10.066, 7.347, 23.705], [4.893, 9.095, 19.64], [2.202, 9.702, 19.251], [5.013, 7.466, 17.236], [3.802, 0.385, 19.827], [9.102, 0.558, 19.688], [7.484, 9.093, 24.812], [10.166, 8.943, 19.466], [3.702, 2.098, 23.426], [6.23, 9.092, 23.228], [10.065, 3.847, 23.704], [0.936, 0.346, 25.179], [2.267, 7.454, 20.927], [8.952, 9.096, 23.418], [5.08, 3.749, 21.584], [7.642, 7.314, 21.576], [4.814, 7.35, 23.716], [10.331, 7.447, 21.612], [8.632, 7.345, 25.235], [3.377, 3.847, 25.238], [7.569, 3.837, 21.388], [6.189, 3.849, 25.187], [2.449, 5.254, 19.419], [8.629, 3.847, 25.23], [2.227, 9.096, 24.811], [10.348, 3.862, 21.56], [0.935, 7.347, 25.179], [7.808, 5.592, 19.596], [4.327, 0.687, 14.875], [6.39, 5.58, 21.111], [7.262, 8.25, 19.305], [1.288, 2.106, 21.179], [0.978, 5.591, 23.222], [8.969, 4.189, 14.202], [2.228, 5.595, 24.81], [7.484, 5.597, 24.811], [5.067, 0.468, 21.464], [7.56, 0.165, 20.986], [10.297, 5.732, 19.731], [10.065, 0.348, 23.706], [3.7, 9.099, 23.426], [3.376, 0.348, 25.241], [3.7, 5.598, 23.424], [0.975, 2.095, 23.224], [8.631, 0.346, 25.233], [4.816, 0.348, 23.717], [10.319, 0.356, 21.445], [8.938, 7.249, 20.07], [1.171, 9.147, 21.093], [6.329, 8.911, 21.113], [4.816, 3.849, 23.714], [4.894, 0.18, 17.769], [3.761, 3.859, 20.037], [5.085, 7.279, 21.552], [0.977, 9.092, 23.224], [8.948, 2.096, 23.417], [2.229, 2.096, 24.81], [3.374, 7.347, 25.239], [1.25, 5.645, 21.086], [4.743, 8.07, 14.762], [8.055, 3.764, 16.307], [5.278, 5.85, 15.722], [9.507, 3.93, 17.864], [10.367, 0.568, 17.733], [5.048, 5.404, 19.589], [3.699, 7.14, 19.237], [7.076, 9.5, 15.89], [7.048, 1.767, 16.436], [8.69, 0.367, 16.349], [6.221, 9.129, 17.762], [9.535, 6.795, 14.206], [9.43, 0.107, 14.413], [2.621, 2.155, 19.521], [1.64, 0.072, 12.272], [5.986, 9.569, 13.998], [9.646, 2.219, 15.852], [0.681, 2.582, 17.537], [7.939, 2.223, 19.543], [9.975, 8.681, 14.231], [9.801, 2.109, 13.669], [2.308, 9.965, 16.207], [10.002, 8.848, 16.218], [1.846, 1.568, 14.54], [5.645, 4.064, 16.663], [7.928, 10.349, 18.172], [5.228, 2.105, 17.202], [0.902, 9.216, 17.729], [2.112, 7.643, 17.547], [5.181, 2.289, 19.328], [3.095, 2.042, 16.803], [1.783, 5.764, 12.352], [3.345, 1.098, 12.847]]}, "notes_on_the_results": {"known_limit": "Where our DFT code holds a lanthanide's 4f shell in the core, it uses pslibrary's PAW files with an added f projector. That projector was set by agreement with VASP, so a repeat in VASP isn't wholly independent. "}, "run_times": ["melt and quench of 2 cells with the learned potential PET-MAD, 64 runs (177 atoms): 2,281 to 5,021 s each on 4 vCPUs (AMD EPYC, Intel Xeon).", "r²SCAN relaxation in our DFT code, 128 runs (177 atoms): 111 to 1,542 s each on 16 vCPUs (AMD EPYC, Intel Xeon).", "HSE06 single point in our DFT code, 4 runs (177 atoms): 526 to 774 s each on 16 vCPUs (AMD EPYC)."]}